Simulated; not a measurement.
{"formula": "ZnAu2F8", "space_group": "P2_1/c", "property": "orbital make-up of the electronic states", "method": {"name": "r²SCAN, with Löwdin's projections of the states", "program": "our DFT code", "known_error": "In our tests on 61 crystals, our DFT code and VASP agreed within 0.05 eV on a centre and 1 point on a share nine times in ten, but another choice of orbitals often changes a share by 10 to 60% of itself, and typically moves a centre by 0.1 eV, or by 0.3 for an early metal's d and 0.7 for a metal's p."}, "notes": ["Our DFT code projects the states on free atoms' orbitals, made orthogonal by Löwdin's method, and our own script averages over energy, so counts and shares are approximate.", "A shell's centre is the mean energy of the middle 80% of its filled states, over all its element's atoms, and its marks are the means around their 10% and 90% points. Its count includes its share of the bonds, so a formally empty shell has one too.", "What a shell has below the lowest energy that is counted, as in the 2s bands of N, O and F, is left out, so its count can be short.", "In our tests against measurement (in arXiv:1505.05245 and arXiv:2007.11150), r²SCAN put the d states of Zn and Cd 1.6 to 3.2 eV too high.", "Energies are from the valence-band top, and states are counted down to −12 eV, or −17 for Zn 3d. A shell may have gaps between its marks, so its centre is a mean and needn't be a level. Weight in a distant band can pull a mark far out, and the centre too.", "The shares of the highest filled and the lowest empty state are means over any states that are degenerate with them. Those within 0.3 eV can differ, since a flatter band nearby can outweigh that state.", "The rest of the states lies in shells that aren't named, such as most elements' outer s, or in no orbital, as between the atoms. Most metals' empty p shells aren't projected on, so their neighbours' counts and shares take in part of that weight.", "These states are calculated without spin–orbit coupling, which would split Au 5d.", "The remaining notes are on the crystal's structure and ground state.", "In our tests on compounds of Rh, Ir, Pd, Pt or Au with oxygen or a halogen, the gap in r²SCAN was typically 30 to 50% narrower than HSE06's, which may itself be too wide."], "caution": "The crystal's structure or ground state is in some doubt; see the notes after the results.", "structure": {"cell": {"a": 5.517, "b": 5.509, "c": 10.777, "beta": 109.73}, "sites": [["Zn", "2a", 0, 0, 0], ["Au", "4e", 0.3673, 0.2057, 0.3367], ["F", "4e", 0.0674, 0.1004, 0.1914], ["F", "4e", 0.1657, 0.2052, 0.4561], ["F", "4e", 0.329, 0.6902, 0.5199], ["F", "4e", 0.4357, 0.7006, 0.2783]], "relaxed_in": "r²SCAN", "starting_structure": "a measured one from the Crystallography Open Database"}, "values": {"filled_shells": {"Zn 3d": {"electrons_per_atom": 9.9, "centre_eV": -3.55, "lower_mark_eV": -5.2, "upper_mark_eV": -1.7}, "Au 5d": {"electrons_per_atom": 8.6, "centre_eV": -2.67, "lower_mark_eV": -6.0, "upper_mark_eV": -0.3}, "F 2p": {"electrons_per_atom": 5.6, "centre_eV": -3.06, "lower_mark_eV": -5.8, "upper_mark_eV": -0.7}}, "shares_within_0.3_eV_of_the_valence_band_top_percent": {"F 2p": 53, "Au 5d": 42, "Zn 3d": 3, "the rest": 2}, "shares_within_0.3_eV_of_the_conduction_band_bottom_percent": {"Au 5d": 51, "F 2p": 41, "the rest": 8}, "shares_of_the_highest_filled_state_percent": {"F 2p": 51, "Au 5d": 43, "Zn 3d": 3, "the rest": 3}, "shares_of_the_lowest_empty_state_percent": {"Au 5d": 50, "F 2p": 38, "the rest": 11}}, "ground_state": {"method": "r²SCAN", "program": "our DFT code", "energy_above_hull_meV_per_atom": 0, "magnetic_order": "none"}, "notes_on_the_results": {"notes": ["The remaining notes are on the crystal's structure and ground state.", "Learned potentials relaxed some other structures of this formula and put them higher, and DFT didn't calculate them, so one may still be lower."]}, "run_times": {"this_property": ["Our DFT code, r²SCAN single point with density of states (22 atoms, 75 k-points, 600-point k-mesh for the density of states): 25 s on 16 vCPUs (AMD EPYC)."]}}